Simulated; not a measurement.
{"formula": "SrV2O4", "space_group": "Pmmn", "property": "altermagnetism and spin splitting", "method": {"name": "r²SCAN+U (U = 1 eV on V)", "program": "dft", "known_error": "Its classing of a given order agreed with a second analysis for all 137 antiferromagnets in our tests, and r²SCAN overstated the largest splitting by 40% in the one metal that we set against photoemission (Yang et al., arXiv:2405.12575)."}, "notes": ["A mean splitting is over a k-mesh with points where symmetry allows no splitting, which in our tests made it typically 5% too low, and can hide most of a small one.", "The search can miss an order that alternates from cell to cell, which would be no altermagnet. In our tests on 166 altermagnets that such a search had put below all other sorts of order, a missed one cut that lead by over 25% in a quarter of them, and lay below the altermagnet in two.", "The remaining notes are on the crystal's structure and ground state.", "In our tests on oxides, the gap in r²SCAN with a U missed measured ones by 0.5 eV on average, and was about as often too wide as too narrow.", "r²SCAN+U can choose the wrong magnetic order, or give one to a crystal that really has none."], "structure": {"origin_choice": 2, "cell": {"a": 5.91, "b": 11.706, "c": 5.219}, "sites": [["Sr", "2a", 0.25, 0.25, 0.1499], ["Sr", "2b", 0.25, 0.75, 0.4486], ["V", "4c", 0, 0, 0], ["V", "4e", 0.25, 0.0075, 0.5067], ["O", "4e", 0.25, 0.0929, 0.8407], ["O", "4e", 0.25, 0.5843, 0.1692], ["O", "8g", 0.0022, 0.5967, 0.6581]], "relaxed_in": "r²SCAN+U (U = 1 eV on V)", "starting_structure": "a guess, made by putting other elements into another crystal's structure, and relaxing or resizing it with learned potentials"}, "values": {"is_altermagnet": true, "largest_spin_moment_within_a_sphere_μB": 1.49, "wave_type": "d", "mean_splitting_in_the_top_1_eV_of_filled_states_eV": 0.002, "mean_splitting_in_the_bottom_1_eV_of_empty_states_eV": 0.002, "largest_splitting_in_those_filled_states_eV": 0.015, "is_clearly_below_other_sorts_of_order": false, "best_other_order_less_best_altermagnet_meV_per_magnetic_atom": 0.2}, "ground_state": {"method": "r²SCAN+U", "program": "dft", "energy_above_hull_meV_per_atom": 0, "magnetic_order": "antiferromagnetic"}, "notes_on_the_results": {"notes": ["In the calculated order, spins are opposed in all of the V1–V2 pairs at 2.97 Å and in all at 3.03 Å. An element's sites are numbered as they come in the structure. The real crystal's pattern can be another.", "It is an altermagnet, of d-wave type. No translation or inversion takes one spin's atoms to the other's, but a twofold rotation does. So the two spins' bands are split, with a sign that changes across two surfaces through Γ. Of the orders that were searched, the best that isn't an altermagnet lies within 0.5 meV per V of it, which is too close to rank. Some planes of its magnetic atoms lie 5.7 Å apart, and with the spins reversed in every other period across those it would be no altermagnet. With no atom moved, that order lies within 0.5 meV per V of it, which is too close to rank. The energy that is given for the best other order counts that one too.", "The splittings leave out spin–orbit coupling, and are between each band and the same band of the other spin at its k-point. The largest splitting found in the top 1 eV of the filled states is 0.015 eV, between −0.40 and −0.38 eV from the valence top, at a point near k = (0.42, 0.17, 0.12). Bands are paired in order of energy, which understates a splitting where they cross. Here k is in the reciprocal axes of the conventional cell."]}, "run_times": {"this_property": ["r²SCAN+U single point, 2 runs (spin-polarised): 14 s (28 atoms, 36 k-points) and 27 s (56 atoms, 18 k-points) on 16 vCPUs (AMD EPYC)."]}}